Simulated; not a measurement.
{"material": "amorphous Si₇₉Ti₂₁ oxide", "nominal_atomic_percent": {"O": 66.67, "Si": 26.33, "Ti": 7.0}, "how_its_cells_were_made": "The learned potential PET-MAD-S 1.6 cooled 6 melts of about 100 atoms (starting temperature 4000 to 4500 K) at 87 to 98 K/ps, with its pressure corrected to DFT's, to 45% of their starting temperature, and then to 300 K in a few ps. VASP, in r²SCAN+rVV10 without spin, then relaxed each glass's atoms and volume at 0 K. Springs kept the hot anions from pairing. So fast a quench leaves more disorder than a real glass has, and the composition may really crystallise or unmix.", "cell": "Number 6 of 6. One cell's values scatter about the glass's.", "atoms_in_the_cell": {"O": 66, "Si": 26, "Ti": 7}, "structure": {"method": "A learned potential's quench, last relaxed in r²SCAN+rVV10 by our DFT code.", "cubic_cell_side_angstrom": 11.294, "positions_angstrom": {"O": [[0.24, 9.48, 4.76], [4.74, 0.95, 10.56], [1.65, 8.6, 2.51], [5.75, 3.44, 10.12], [3.25, 1.87, 1.19], [10.82, 4.11, 3.34], [3.96, 5.63, 6.68], [4.32, 8.45, 9.96], [1.78, 3.92, 0.41], [5.68, 8.45, 5.28], [2.3, 7.15, 8.79], [8.94, 1.24, 10.79], [6.16, 9.63, 7.69], [1.54, 3.65, 9.0], [3.72, 10.22, 3.42], [0.01, 1.58, 2.75], [2.53, 0.67, 5.01], [6.43, 6.1, 5.87], [9.79, 0.31, 4.51], [2.2, 9.83, 9.01], [5.86, 3.54, 3.58], [6.34, 1.31, 8.55], [8.03, 7.58, 4.28], [0.13, 9.77, 7.38], [1.63, 5.2, 6.21], [2.18, 1.27, 10.12], [3.9, 8.47, 7.36], [2.99, 10.65, 0.6], [8.22, 6.58, 7.65], [8.36, 8.29, 1.78], [0.08, 8.58, 9.78], [0.6, 6.18, 10.79], [8.96, 0.53, 2.08], [0.73, 2.53, 5.12], [3.68, 5.12, 9.96], [10.63, 6.36, 8.6], [10.99, 10.3, 2.44], [3.9, 2.45, 8.57], [1.7, 1.53, 7.44], [4.93, 1.14, 3.97], [1.66, 7.96, 6.12], [8.58, 10.7, 8.93], [5.81, 6.54, 3.36], [8.46, 4.24, 4.43], [4.54, 10.66, 5.93], [3.21, 3.04, 5.91], [7.88, 0.09, 6.29], [9.32, 9.94, 11.27], [5.79, 6.03, 11.08], [9.25, 2.35, 6.06], [8.78, 3.32, 1.86], [4.49, 8.26, 1.41], [7.04, 8.62, 10.91], [5.94, 5.54, 8.53], [7.54, 4.09, 6.97], [1.99, 3.28, 2.95], [4.03, 4.4, 1.63], [9.42, 7.31, 10.83], [11.06, 11.13, 9.64], [3.51, 5.06, 4.23], [6.49, 1.66, 1.8], [10.32, 7.63, 6.32], [9.94, 4.97, 6.46], [10.5, 7.75, 3.16], [7.49, 1.6, 4.23], [8.95, 5.83, 2.45]], "Si": [[5.09, 9.27, 6.54], [6.5, 7.18, 4.68], [3.27, 0.83, 11.26], [6.97, 5.58, 7.3], [9.78, 6.4, 7.23], [8.82, 3.9, 5.98], [9.25, 4.36, 3.02], [3.09, 4.62, 5.72], [3.17, 8.54, 8.85], [8.95, 7.36, 2.95], [2.3, 2.22, 8.79], [9.51, 11.13, 10.19], [10.29, 0.34, 2.97], [10.82, 7.1, 10.03], [0.55, 9.88, 8.95], [3.94, 0.03, 4.58], [8.56, 8.54, 0.19], [5.21, 2.04, 9.44], [5.29, 5.0, 9.92], [2.01, 1.92, 5.9], [2.77, 3.37, 1.55], [0.24, 8.99, 3.21], [6.18, 1.96, 3.38], [0.55, 2.88, 3.54], [0.23, 8.71, 6.17], [8.6, 1.09, 5.27]], "Ti": [[5.45, 7.82, 11.22], [4.89, 4.97, 3.12], [8.2, 1.78, 1.12], [3.18, 9.41, 1.93], [7.18, 11.12, 7.92], [1.88, 4.94, 10.24], [2.45, 6.63, 7.02]]}}, "density": {"method": "The volume that VASP's r²SCAN+rVV10 gave after the learned potential's quench.", "known_error": "It was 4% from the measured density (root mean square) in 45 oxide glasses and dense films.", "g_per_cm3": 2.45}, "thermal_conductivity": {"method": "Calculated by the harmonic theory of Allen and Feldman, in r²SCAN+rVV10 without spin, by our plane-wave PAW DFT code. That relaxed the cell's atoms again at its volume, to 0.003 eV/Å, and found its force constants by perturbation theory, at 500 eV and Γ. They were interpolated to 4×4×4 wavevectors, with the long-ranged forces of the Born charges. A mode's diffusivity sums its couplings to the others by the heat flux, and we gave that sum's delta function a Gaussian's standard deviation of 1.5 meV, which is four spacings of the lower half of the modes. The modes have Bose–Einstein statistics, and the structure is frozen at every temperature. Anharmonicity, the long free paths of sound waves, any electrons' heat and a film's interfaces are left out.", "known_error": "It usually reads low, and it failed its check on films. For about 55 bulk oxide glasses at room temperature, it gave a median 0.8 of the measured value, and 0.65 to 1.1 for eight in ten. About a quarter of those were measured as diffusivities, which we multiplied by our own heat capacities. For 19 oxide and nitride films the median was 0.8 too, but that range was 0.5 to 1.6, and it predicted the changes between one laboratory's films no better than assuming none. In–Zn and In–Ga–Zn oxides read 0.45 to 0.75, and no oxide of Hf or Zr could be checked. Other temperatures are nearly unchecked, and the cold values can be much lower still, as Si₃N₄'s was at 100 K.", "at_300_k_w_per_m_k": 0.852, "along_x_y_and_z_at_300_k_w_per_m_k": [0.897, 0.799, 0.859], "by_temperature_w_per_m_k": {"100 K": 0.446, "150 K": 0.606, "200 K": 0.714, "250 K": 0.792, "300 K": 0.852, "400 K": 0.936, "500 K": 0.99, "600 K": 1.03}}, "dielectric_response": {"method": "Perturbation theory in r²SCAN+rVV10 by our DFT code, on a shifted 2×2×2 mesh, with the ions' part from the harmonic modes at Γ. One soft mode can dominate that part in a cell.", "known_error": "These weren't themselves checked against measurements. In 356 oxide cells both constants were a median 2% above those of a method in VASP, whose static constant erred by about 25% against measured oxides. That one was 1.6 to 1.8 times too high for five of nine films with much La or Zr, and only 0.4 to 0.6 of the four highest measured constants, those of Nb₂O₅, SrTa₂O₆, LaLuO₃ and a bismuth borate.", "electronic_dielectric_constant": 2.51, "static_dielectric_constant": 4.83, "mean_born_charges_e": {"O": -1.75, "Si": 3.44, "Ti": 3.75}}, "run_times": ["r²SCAN+rVV10 relaxation, perturbation theory with a field and Allen–Feldman sums in our DFT code (99 atoms): 419 s on 16 vCPUs (AMD EPYC)."]}